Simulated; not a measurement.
{"formula": "Cu2BrCl", "space_group": "I-42d", "property": "effective masses", "method": {"name": "r²SCAN without spin–orbit coupling or phonons, as the bare bands' conductivity masses, averaged over each edge's carriers at 300 K", "program": "The DFT code and BoltzTraP2 26.3.1"}, "notes": ["A carrier's mass is the harmonic mean over directions.", "The distance to the next band is the least at one k-point, among the states within 0.1 eV of the edge.", "Spin–orbit coupling splits a degenerate valence top, and can make the holes' density-of-states mass lighter.", "The remaining notes are on the crystal's structure and ground state.", "r²SCAN binds monovalent Cu in halides too weakly against divalent Cu and the metal, by 0.3 to 0.5 eV for each Cu atom in our tests against measurement. So it makes the real CuCl, CuBr and CuI unstable, and halides with less Cu too stable.", "r²SCAN puts Cu's and Ag's filled d levels too high, so such a compound's gap is typically 1 to 2 eV too narrow, and can close."], "caution": "Some of these results are doubtful; see the notes after them.", "values": {"electron_mass_mₑ": 0.25, "electron_density_of_states_mass_mₑ": 0.24, "effective_density_of_conduction_states_at_300_K_per_cm3": 2.9e+18, "conduction_bottom_at": "Γ", "distance_to_the_next_conduction_band_eV": 2.45, "hole_mass_mₑ": 1.6, "hole_masses_by_direction_mₑ": {"in the ab plane": 1.6, "along c": 1.5}, "hole_density_of_states_mass_mₑ": 3.6, "effective_density_of_valence_states_at_300_K_per_cm3": 1.7e+20, "valence_top_at": "Γ", "distance_to_the_next_valence_band_eV": 0.0}, "structure": {"cell": {"a": 5.492, "c": 11.058}, "sites": [["Cu", "8d", 0.2721, 0.25, 0.125], ["Br", "4a", 0, 0, 0], ["Cl", "4b", 0, 0, 0.5]], "relaxed_in": "r²SCAN", "starting_structure": "a calculated one from the Alexandria database"}, "ground_state": {"method": "r²SCAN", "program": "dft", "energy_above_hull_meV_per_atom": 53, "magnetic_order": "none"}, "notes_on_the_results": {"notes": ["Two bands meet at the valence top, to within 5 meV.", "The gap of these bands, 0.95 eV, is well under HSE06's with spin–orbit coupling, 2.29, so a light band's mass is probably too light."], "on_the_method": {"known_error": "These bands' gap is far from HSE06's, which our tests don't cover, and a light band's mass can then be off by a factor of two or more."}}, "run_times": {"this_property": ["r²SCAN single point with band energies, 2 runs (8 atoms, 147 k-points): 17 s (bands at 39 k-points) and 18 s (bands at 46 k-points) on 4 vCPUs (Intel Xeon).", "r²SCAN single point with band energies, 4 runs (8 atoms, 147 k-points): from 6 s (bands at 249 k-points) to 21 s (bands at 197 k-points) on 16 vCPUs, summing to 51 s.", "BoltzTraP2, band interpolation and Boltzmann transport (8 atoms, 4 bands, 507 irreducible k-points): 17 s on 4 vCPUs (AMD EPYC).", "Together these used 17 vCPU-minutes."]}}